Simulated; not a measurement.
{"material": "amorphous Dy₀.₆Al₀.₄O₁.₅ on InP", "family": "amorphous insulators on silicon, germanium and other cubic channels", "design": {"channel": "InP", "host": "Dy", "guest": "Al", "share": 0.4, "nitrogen": 0}, "what": "one periodic stack of amorphous Dy₀.₆Al₀.₄O₁.₅ and InP(001), with two interfaces", "formula": "Al24Dy36In48O102P40", "method": "A stack is periodic, with two abrupt interfaces on InP(001), and has no native oxide, interlayer, hydrogen or fixed charge. Both of the channel's faces end in In. The insulator has just enough extra anions to take the electrons of the faces' cut bonds. The insulator was melted and quenched between the faces by the learned potential PET-MAD, with every mass set to 25 u, under restraints that keep the channel whole, its back bonds free of anions, the anions apart and the film unpolarised. Then r²SCAN relaxed it for up to about eight steps at one k-point, with the channel's inner planes held, and lined up the two sides by the potentials at their atoms. The insulator's edges are medians over 6 cells of the glass alone, which PET-MAD quenched and r²SCAN relaxed. They are from PBE0 with 1/ε∞ of exact exchange, in one snapshot of PET-MAD's zero-point and 300 K vibrations. The channel's edges are HSE06's at r²SCAN's lattice, with the valence edge raised as spin–orbit coupling raises r²SCAN's. The code is our DFT code, but for the channel's lattice and spin–orbit shift and the glass's ε∞, which are VASP's.", "check_against_measurements": {"summary": "This method failed its check, against internal photoemission from one group on 12 channels and photoemission from seven groups on silicon. Between channels, a change in the insulator's conduction edge over the channel's valence edge was 0.68 eV off (root mean square), where 0.5 was allowed and predicting no change gives 0.70. A change of insulator was 0.69 eV off for electrons, against 0.64, and 0.87 for holes, against 0.92. Without silica, both were about twice as far off as predicting no change. Against internal photoemission, the conduction edges of insulators other than silica lay 0.5 eV too low on silicon, on average, and 0.5 eV too high on germanium. Barriers for holes were 0.7 eV too high on average, and Al₂O₃'s and HfO₂'s on silicon 0.9 to 2.3 eV too high. Nine of the alloy channels weren't compared, SiGe among them. The channel's gap, which the barrier for electrons subtracts, is unchecked, as are the density, the permittivity and the bonds.", "properties": {}}, "known_limit": "Where our DFT code holds a lanthanide's 4f shell in the core, it uses pslibrary's PAW files with an added f projector. That projector was set by agreement with VASP, so a repeat in VASP isn't wholly independent.", "caveats": ["The potential feels no long-range field, and it sets where the ions near the interface end up, and so the interface's dipole. Melting eight pairs again in r²SCAN moved their mean barriers by up to 0.7 eV, and the standard errors leave that out.", "A stack has a gap if r²SCAN gives it over 0.3 eV at its one k-point. The others are averaged in, and the mean is unsound if they are the majority.", "The learned potential treated Dy as Y. DFT has Dy with its 4f shell in the core, so the edges leave out any 4f levels.", "By our own rule, a cell is partly crystallised if its cations' strongest Bragg peak is over half a perfect crystal's. Glassy ones have 0.15 to 0.4 of it, and some lie between.", "The hybrid's gaps of these glasses can miss those of real films by about 2 eV either way. Silica's is 9.9 eV against a measured 8.9 (Afanas'ev and Stesmans, 2000)."], "this_stack": {"electron_barrier_ev": 2.892, "hole_barrier_ev": 2.042, "r2scan_gap_at_one_k_point_ev": 1.829}, "mean_of_all_stacks": {"electron_barrier_ev": 2.722, "hole_barrier_ev": 2.208, "percent_with_a_gap": 100.0}, "partly_crystallised": false, "strongest_bragg_peak_of_the_cations": 0.2, "mean_atom_of_the_channel_faces": {"bonds_to_insulator_anions": 2.062, "bonds_to_insulator_cations": 0.125, "bonds_along_the_face": 0.0, "share_with_under_four_bonds": 0.0}, "largest_force_left_ev_angstrom": 0.099, "quench_ps": 13.8, "structure_from_learned_potential": {"lattice_angstrom": [[11.81, 0.0, 0.0], [0.0, 11.81, 0.0], [0.0, 0.0, 32.697]], "sites_fractional": [["In", 0.0011, 0.9988, 0.4379], ["In", 0.2152, 0.2388, 0.4559], ["In", 0.0004, 0.5053, 0.4521], ["In", 0.2916, 0.8022, 0.4576], ["In", 0.5011, 0.0106, 0.4519], ["In", 0.729, 0.2344, 0.4493], ["In", 0.4991, 0.4877, 0.4514], ["In", 0.721, 0.7181, 0.4541], ["P", 0.1175, 0.3735, 0.4063], ["P", 0.3667, 0.1344, 0.4101], ["P", 0.1404, 0.8694, 0.405], ["P", 0.3702, 0.6293, 0.4131], ["P", 0.6235, 0.3738, 0.405], ["P", 0.8633, 0.1247, 0.4024], ["P", 0.6174, 0.8647, 0.4095], ["P", 0.8733, 0.6272, 0.4074], ["In", 0.9971, 0.2484, 0.3604], ["In", 0.2546, 0.0053, 0.3608], ["In", 0.0013, 0.7491, 0.3612], ["In", 0.2482, 0.5018, 0.3633], ["In", 0.4947, 0.2475, 0.3613], ["In", 0.7403, 0.9902, 0.3614], ["In", 0.4952, 0.7446, 0.3622], ["In", 0.7522, 0.5007, 0.3608], ["P", 0.125, 0.125, 0.316], ["P", 0.375, 0.375, 0.316], ["P", 0.125, 0.625, 0.316], ["P", 0.375, 0.875, 0.316], ["P", 0.625, 0.125, 0.316], ["P", 0.875, 0.375, 0.316], ["P", 0.625, 0.625, 0.316], ["P", 0.875, 0.875, 0.316], ["In", 0.0, 0.0, 0.2709], ["In", 0.25, 0.25, 0.2709], ["In", 0.0, 0.5, 0.2709], ["In", 0.25, 0.75, 0.2709], ["In", 0.5, 0.0, 0.2709], ["In", 0.75, 0.25, 0.2709], ["In", 0.5, 0.5, 0.2709], ["In", 0.75, 0.75, 0.2709], ["P", 0.125, 0.375, 0.2257], ["P", 0.375, 0.125, 0.2257], ["P", 0.125, 0.875, 0.2257], ["P", 0.375, 0.625, 0.2257], ["P", 0.625, 0.375, 0.2257], ["P", 0.875, 0.125, 0.2257], ["P", 0.625, 0.875, 0.2257], ["P", 0.875, 0.625, 0.2257], ["In", 0.0, 0.25, 0.1806], ["In", 0.25, 0.0, 0.1806], ["In", 0.0, 0.75, 0.1806], ["In", 0.25, 0.5, 0.1806], ["In", 0.5, 0.25, 0.1806], ["In", 0.75, 0.0, 0.1806], ["In", 0.5, 0.75, 0.1806], ["In", 0.75, 0.5, 0.1806], ["P", 0.125, 0.125, 0.1354], ["P", 0.375, 0.375, 0.1354], ["P", 0.125, 0.625, 0.1354], ["P", 0.375, 0.875, 0.1354], ["P", 0.625, 0.125, 0.1354], ["P", 0.875, 0.375, 0.1354], ["P", 0.625, 0.625, 0.1354], ["P", 0.875, 0.875, 0.1354], ["In", 0.0053, 0.9966, 0.0886], ["In", 0.253, 0.2491, 0.0884], ["In", 0.0029, 0.5014, 0.0888], ["In", 0.2531, 0.75, 0.0886], ["In", 0.5031, 0.0008, 0.0899], ["In", 0.7535, 0.2461, 0.0925], ["In", 0.5007, 0.4993, 0.0898], ["In", 0.7601, 0.7419, 0.0908], ["P", 0.1342, 0.378, 0.0425], ["P", 0.3966, 0.1391, 0.0416], ["P", 0.1318, 0.8734, 0.0387], ["P", 0.394, 0.6372, 0.0419], ["P", 0.6242, 0.3621, 0.047], ["P", 0.8864, 0.1376, 0.0457], ["P", 0.6389, 0.8752, 0.0486], ["P", 0.8939, 0.6389, 0.0428], ["In", 0.9786, 0.2866, 0.998], ["In", 0.2878, 0.9937, 0.0041], ["In", 0.0593, 0.7301, 0.9825], ["In", 0.2648, 0.5107, 0.0007], ["In", 0.5561, 0.2221, 0.9903], ["In", 0.7706, 0.9974, 0.0058], ["In", 0.5203, 0.773, 0.9957], ["In", 0.7601, 0.4943, 0.0144], ["O", 0.6534, 0.6795, 0.5732], ["O", 0.5738, 0.3214, 0.9388], ["Dy", 0.8608, 0.0224, 0.6085], ["Al", 0.8074, 0.4169, 0.7591], ["Dy", 0.7508, 0.2503, 0.6841], ["Dy", 0.0428, 0.0191, 0.9395], ["O", 0.0579, 0.6391, 0.6503], ["O", 0.0171, 0.067, 0.8071], ["O", 0.7387, 0.2875, 0.5093], ["O", 0.6921, 0.3145, 0.7595], ["Dy", 0.1462, 0.0462, 0.619], ["Dy", 0.0916, 0.321, 0.8984], ["O", 0.8205, 0.3072, 0.6311], ["Al", 0.7034, 0.5473, 0.6043], ["O", 0.6903, 0.9178, 0.5332], ["O", 0.4399, 0.3205, 0.7621], ["Dy", 0.3729, 0.5174, 0.8402], ["O", 0.9097, 0.865, 0.5697], ["O", 0.4672, 0.0676, 0.6507], ["Dy", 0.8659, 0.6872, 0.8056], ["Al", 0.4887, 0.4133, 0.6564], ["O", 0.446, 0.6205, 0.5508], ["O", 0.2164, 0.8589, 0.7904], ["Dy", 0.6268, 0.9724, 0.6537], ["Al", 0.2895, 0.8629, 0.7431], ["Al", 0.6681, 0.1714, 0.7764], ["O", 0.2606, 0.6675, 0.8471], ["O", 0.6389, 0.7946, 0.946], ["Al", 0.416, 0.1734, 0.7685], ["O", 0.5301, 0.9344, 0.823], ["O", 0.1112, 0.4216, 0.7034], ["O", 0.5609, 0.5237, 0.6296], ["Dy", 0.0881, 0.9121, 0.8348], ["O", 0.2278, 0.7444, 0.5121], ["Al", 0.8844, 0.3999, 0.8499], ["O", 0.6419, 0.1719, 0.83], ["Dy", 0.554, 0.8941, 0.759], ["O", 0.7817, 0.5359, 0.7298], ["O", 0.0022, 0.1549, 0.6022], ["O", 0.9986, 0.6301, 0.7605], ["O", 0.8557, 0.4708, 0.8049], ["O", 0.253, 0.266, 0.9286], ["O", 0.6084, 0.6029, 0.4835], ["Al", 0.0322, 0.3016, 0.7232], ["Al", 0.5601, 0.3999, 0.7481], ["O", 0.5411, 0.5525, 0.74], ["O", 0.8787, 0.7612, 0.6964], ["O", 0.7788, 0.6091, 0.6462], ["O", 0.2546, 0.9436, 0.8704], ["Dy", 0.5864, 0.6917, 0.8894], ["Al", 0.5257, 0.0752, 0.8391], ["Al", 0.6534, 0.8328, 0.5751], ["O", 0.812, 0.7458, 0.5074], ["O", 0.5747, 0.4603, 0.808], ["O", 0.877, 0.8759, 0.7959], ["Dy", 0.5722, 0.9626, 0.9232], ["Al", 0.3802, 0.1779, 0.6336], ["O", 0.9462, 0.2666, 0.8453], ["O", 0.1627, 0.2134, 0.8519], ["Dy", 0.1668, 0.7889, 0.6631], ["O", 0.5128, 0.869, 0.5897], ["O", 0.2268, 0.7331, 0.7229], ["O", 0.9819, 0.4771, 0.8829], ["O", 0.3937, 0.4519, 0.9599], ["O", 0.6406, 0.096, 0.4705], ["O", 0.2875, 0.5255, 0.7779], ["Dy", 0.8374, 0.0295, 0.8321], ["Dy", 0.3797, 0.9836, 0.5576], ["O", 0.0283, 0.9043, 0.6377], ["Al", 0.5809, 0.6057, 0.7903], ["O", 0.6566, 0.4632, 0.5555], ["O", 0.7631, 0.4056, 0.8806], ["O", 0.4761, 0.1309, 0.5375], ["O", 0.3019, 0.6587, 0.6467], ["Dy", 0.3726, 0.8198, 0.8337], ["O", 0.7812, 0.0816, 0.7691], ["O", 0.0922, 0.2986, 0.7728], ["Dy", 0.264, 0.373, 0.7435], ["O", 0.3992, 0.1301, 0.8189], ["O", 0.2093, 0.2539, 0.5189], ["Dy", 0.836, 0.8325, 0.9125], ["Al", 0.0571, 0.2083, 0.8141], ["O", 0.6591, 0.5462, 0.9631], ["Al", 0.9486, 0.2969, 0.6068], ["O", 0.4049, 0.4188, 0.4988], ["Dy", 0.9503, 0.5691, 0.7021], ["O", 0.5245, 0.5217, 0.8961], ["O", 0.0164, 0.1996, 0.9445], ["O", 0.054, 0.3943, 0.6179], ["O", 0.4075, 0.3418, 0.8712], ["Al", 0.1873, 0.1058, 0.714], ["O", 0.6794, 0.7112, 0.7767], ["O", 0.1441, 0.5831, 0.965], ["O", 0.5822, 0.3533, 0.6929], ["O", 0.1487, 0.9947, 0.5542], ["O", 0.4099, 0.7745, 0.7652], ["Dy", 0.0491, 0.4786, 0.5566], ["O", 0.8963, 0.9312, 0.9679], ["O", 0.2351, 0.0193, 0.9434], ["Dy", 0.5948, 0.3425, 0.8652], ["Dy", 0.6932, 0.6838, 0.7024], ["O", 0.1994, 0.9563, 0.7089], ["O", 0.0355, 0.7254, 0.8389], ["O", 0.6366, 0.0739, 0.9732], ["O", 0.721, 0.9539, 0.8828], ["Dy", 0.2911, 0.5645, 0.5202], ["O", 0.4976, 0.6651, 0.8305], ["O", 0.5473, 0.1076, 0.7547], ["O", 0.4064, 0.9404, 0.7184], ["Al", 0.3497, 0.9906, 0.6729], ["O", 0.8898, 0.3403, 0.7227], ["Al", 0.8705, 0.6301, 0.5332], ["O", 0.8756, 0.5043, 0.5009], ["Dy", 0.6694, 0.1194, 0.5382], ["O", 0.5218, 0.7316, 0.6772], ["Dy", 0.8517, 0.9401, 0.7274], ["O", 0.3594, 0.4547, 0.6851], ["O", 0.3981, 0.8876, 0.9708], ["O", 0.0779, 0.1313, 0.4672], ["O", 0.7696, 0.6789, 0.8755], ["O", 0.1242, 0.5098, 0.4951], ["O", 0.9479, 0.688, 0.9345], ["O", 0.2301, 0.4716, 0.891], ["O", 0.8403, 0.5325, 0.5744], ["O", 0.2311, 0.4889, 0.5755], ["O", 0.4901, 0.0951, 0.8908], ["O", 0.6833, 0.8848, 0.713], ["Al", 0.5828, 0.5843, 0.5366], ["Dy", 0.3922, 0.6391, 0.7122], ["Dy", 0.3084, 0.1384, 0.8814], ["Dy", 0.8347, 0.5357, 0.9224], ["O", 0.2697, 0.1284, 0.6676], ["Dy", 0.0339, 0.1487, 0.531], ["O", 0.9644, 0.9572, 0.8845], ["O", 0.7384, 0.8559, 0.62], ["O", 0.6869, 0.0827, 0.6032], ["Dy", 0.0752, 0.8313, 0.5348], ["Al", 0.2952, 0.8812, 0.9217], ["O", 0.389, 0.9224, 0.4896], ["Dy", 0.1215, 0.6322, 0.8947], ["Al", 0.7973, 0.406, 0.5362], ["Dy", 0.461, 0.6921, 0.6146], ["O", 0.2883, 0.9135, 0.6314], ["O", 0.8607, 0.0639, 0.5376], ["Dy", 0.1611, 0.6684, 0.7862], ["O", 0.0046, 0.6643, 0.554], ["O", 0.3045, 0.138, 0.5898], ["O", 0.4278, 0.3123, 0.6214], ["Dy", 0.9015, 0.7455, 0.6261], ["O", 0.9303, 0.3248, 0.5523], ["O", 0.8772, 0.4147, 0.9746], ["O", 0.281, 0.1737, 0.7465], ["O", 0.7931, 0.0643, 0.6764], ["Al", 0.3318, 0.3836, 0.9155], ["Dy", 0.1959, 0.4955, 0.6435], ["O", 0.4319, 0.8226, 0.8985], ["Al", 0.5419, 0.4657, 0.9458], ["O", 0.1698, 0.798, 0.931], ["Dy", 0.3708, 0.2837, 0.5486], ["Al", 0.8398, 0.9086, 0.5238], ["O", 0.9598, 0.9069, 0.4894], ["O", 0.0592, 0.1676, 0.7027]]}, "structure_after_r2scan": {"lattice_angstrom": [[11.81, 0.0, 0.0], [0.0, 11.81, 0.0], [0.0, 0.0, 32.697]], "sites_fractional": [["In", 0.9962, 0.9977, 0.4393], ["In", 0.2045, 0.2427, 0.4581], ["In", 0.9919, 0.5029, 0.4521], ["In", 0.2865, 0.8009, 0.459], ["In", 0.492, 0.0116, 0.4551], ["In", 0.7236, 0.2324, 0.4504], ["In", 0.4905, 0.4845, 0.452], ["In", 0.7115, 0.7154, 0.4544], ["P", 0.112, 0.3735, 0.4061], ["P", 0.361, 0.1367, 0.4119], ["P", 0.1374, 0.8703, 0.4057], ["P", 0.3665, 0.6299, 0.413], ["P", 0.6202, 0.3737, 0.4057], ["P", 0.8594, 0.1242, 0.4031], ["P", 0.6112, 0.8664, 0.4109], ["P", 0.8683, 0.6296, 0.4078], ["In", 0.9949, 0.2454, 0.3605], ["In", 0.2537, 0.0052, 0.3618], ["In", 0.0003, 0.7487, 0.3617], ["In", 0.2463, 0.5007, 0.3638], ["In", 0.4928, 0.2456, 0.3621], ["In", 0.7375, 0.9883, 0.3622], ["In", 0.4943, 0.7438, 0.3626], ["In", 0.7508, 0.4996, 0.3613], ["P", 0.125, 0.125, 0.316], ["P", 0.375, 0.375, 0.316], ["P", 0.125, 0.625, 0.316], ["P", 0.375, 0.875, 0.316], ["P", 0.625, 0.125, 0.316], ["P", 0.875, 0.375, 0.316], ["P", 0.625, 0.625, 0.316], ["P", 0.875, 0.875, 0.316], ["In", 0.0, 0.0, 0.2709], ["In", 0.25, 0.25, 0.2709], ["In", 0.0, 0.5, 0.2709], ["In", 0.25, 0.75, 0.2709], ["In", 0.5, 0.0, 0.2709], ["In", 0.75, 0.25, 0.2709], ["In", 0.5, 0.5, 0.2709], ["In", 0.75, 0.75, 0.2709], ["P", 0.125, 0.375, 0.2257], ["P", 0.375, 0.125, 0.2257], ["P", 0.125, 0.875, 0.2257], ["P", 0.375, 0.625, 0.2257], ["P", 0.625, 0.375, 0.2257], ["P", 0.875, 0.125, 0.2257], ["P", 0.625, 0.875, 0.2257], ["P", 0.875, 0.625, 0.2257], ["In", 0.0, 0.25, 0.1806], ["In", 0.25, 0.0, 0.1806], ["In", 0.0, 0.75, 0.1806], ["In", 0.25, 0.5, 0.1806], ["In", 0.5, 0.25, 0.1806], ["In", 0.75, 0.0, 0.1806], ["In", 0.5, 0.75, 0.1806], ["In", 0.75, 0.5, 0.1806], ["P", 0.125, 0.125, 0.1354], ["P", 0.375, 0.375, 0.1354], ["P", 0.125, 0.625, 0.1354], ["P", 0.375, 0.875, 0.1354], ["P", 0.625, 0.125, 0.1354], ["P", 0.875, 0.375, 0.1354], ["P", 0.625, 0.625, 0.1354], ["P", 0.875, 0.875, 0.1354], ["In", 0.0055, 0.9956, 0.0886], ["In", 0.2519, 0.2492, 0.088], ["In", 0.0025, 0.5004, 0.0882], ["In", 0.2521, 0.7503, 0.0883], ["In", 0.5027, 0.0007, 0.0896], ["In", 0.7531, 0.2462, 0.0926], ["In", 0.4995, 0.4994, 0.0896], ["In", 0.7596, 0.7421, 0.0906], ["P", 0.1295, 0.3743, 0.0415], ["P", 0.3946, 0.1378, 0.0413], ["P", 0.1278, 0.8712, 0.039], ["P", 0.3906, 0.6348, 0.0416], ["P", 0.6201, 0.3587, 0.0474], ["P", 0.8847, 0.1357, 0.046], ["P", 0.6359, 0.8731, 0.0484], ["P", 0.8907, 0.6364, 0.0421], ["In", 0.9726, 0.2817, 0.9966], ["In", 0.2841, 0.9909, 0.0041], ["In", 0.0482, 0.7277, 0.9827], ["In", 0.258, 0.5094, 0.0005], ["In", 0.5517, 0.2203, 0.9899], ["In", 0.7674, 0.9966, 0.0061], ["In", 0.5162, 0.7688, 0.9959], ["In", 0.7552, 0.4906, 0.0142], ["O", 0.6413, 0.6763, 0.574], ["O", 0.5663, 0.3188, 0.9385], ["Dy", 0.8507, 0.015, 0.6088], ["Al", 0.795, 0.4073, 0.7586], ["Dy", 0.7377, 0.2446, 0.6844], ["Dy", 0.0365, 0.0101, 0.9383], ["O", 0.0469, 0.6351, 0.6502], ["O", 0.9994, 0.0612, 0.8071], ["O", 0.7294, 0.2845, 0.5105], ["O", 0.6765, 0.3074, 0.7597], ["Dy", 0.1318, 0.0445, 0.6207], ["Dy", 0.0775, 0.3159, 0.8978], ["O", 0.8087, 0.3087, 0.6324], ["Al", 0.6923, 0.5439, 0.6043], ["O", 0.6797, 0.9143, 0.5339], ["O", 0.4248, 0.3153, 0.7625], ["Dy", 0.362, 0.5122, 0.8402], ["O", 0.8974, 0.8557, 0.5696], ["O", 0.4546, 0.0587, 0.647], ["Dy", 0.8543, 0.6813, 0.8075], ["Al", 0.4754, 0.408, 0.6563], ["O", 0.4358, 0.6156, 0.5507], ["O", 0.205, 0.8557, 0.7901], ["Dy", 0.6168, 0.9674, 0.6544], ["Al", 0.2779, 0.8574, 0.7426], ["Al", 0.6521, 0.1641, 0.777], ["O", 0.2495, 0.6634, 0.8476], ["O", 0.6316, 0.7889, 0.946], ["Al", 0.4012, 0.1691, 0.77], ["O", 0.5164, 0.9295, 0.8231], ["O", 0.0947, 0.4189, 0.704], ["O", 0.5481, 0.5173, 0.6291], ["Dy", 0.0766, 0.9083, 0.835], ["O", 0.2173, 0.7406, 0.5118], ["Al", 0.8727, 0.3986, 0.8493], ["O", 0.6268, 0.1664, 0.8306], ["Dy", 0.5399, 0.8925, 0.7586], ["O", 0.7729, 0.5217, 0.7268], ["O", 0.9869, 0.152, 0.6037], ["O", 0.9864, 0.6269, 0.7621], ["O", 0.841, 0.4663, 0.8039], ["O", 0.2382, 0.2633, 0.9291], ["O", 0.5983, 0.6011, 0.4837], ["Al", 0.0203, 0.2942, 0.7231], ["Al", 0.5456, 0.3915, 0.7475], ["O", 0.5301, 0.5442, 0.7406], ["O", 0.8678, 0.7542, 0.6968], ["O", 0.7648, 0.6066, 0.6462], ["O", 0.2409, 0.9389, 0.8707], ["Dy", 0.5753, 0.691, 0.8881], ["Al", 0.5115, 0.0692, 0.8404], ["Al", 0.643, 0.8292, 0.5759], ["O", 0.8015, 0.7412, 0.5076], ["O", 0.5582, 0.4534, 0.8097], ["O", 0.8618, 0.8679, 0.7961], ["Dy", 0.5619, 0.9588, 0.9253], ["Al", 0.3687, 0.1734, 0.6334], ["O", 0.9373, 0.2671, 0.845], ["O", 0.1471, 0.2008, 0.853], ["Dy", 0.1557, 0.7851, 0.6629], ["O", 0.5029, 0.8637, 0.5914], ["O", 0.2141, 0.728, 0.723], ["O", 0.9694, 0.4763, 0.8824], ["O", 0.3843, 0.4484, 0.9592], ["O", 0.6361, 0.0932, 0.4708], ["O", 0.275, 0.5206, 0.7782], ["Dy", 0.8217, 0.0181, 0.8319], ["Dy", 0.3727, 0.9809, 0.5606], ["O", 0.0157, 0.9003, 0.6378], ["Al", 0.57, 0.5965, 0.7909], ["O", 0.648, 0.4616, 0.5553], ["O", 0.752, 0.4029, 0.8802], ["O", 0.4676, 0.1271, 0.5379], ["O", 0.2908, 0.6557, 0.6472], ["Dy", 0.3598, 0.8152, 0.8336], ["O", 0.7613, 0.0696, 0.7696], ["O", 0.0814, 0.2902, 0.7726], ["Dy", 0.2494, 0.3685, 0.7438], ["O", 0.3857, 0.1264, 0.8205], ["O", 0.1975, 0.2546, 0.5211], ["Dy", 0.8241, 0.8272, 0.9136], ["Al", 0.0435, 0.2013, 0.8142], ["O", 0.65, 0.5412, 0.9642], ["Al", 0.9364, 0.2944, 0.608], ["O", 0.3926, 0.414, 0.498], ["Dy", 0.9416, 0.5675, 0.7035], ["O", 0.5164, 0.5206, 0.8962], ["O", 0.0065, 0.1914, 0.9437], ["O", 0.0456, 0.3887, 0.6178], ["O", 0.3954, 0.3385, 0.8724], ["Al", 0.1781, 0.1004, 0.714], ["O", 0.6727, 0.6972, 0.7772], ["O", 0.138, 0.5834, 0.9652], ["O", 0.5669, 0.3446, 0.6927], ["O", 0.1286, 0.9961, 0.5558], ["O", 0.3973, 0.7714, 0.7652], ["Dy", 0.0404, 0.473, 0.5565], ["O", 0.8914, 0.9263, 0.9682], ["O", 0.2318, 0.016, 0.9434], ["Dy", 0.5835, 0.3378, 0.8653], ["Dy", 0.6817, 0.6749, 0.7035], ["O", 0.1891, 0.9508, 0.7082], ["O", 0.0256, 0.723, 0.8394], ["O", 0.6328, 0.0717, 0.9733], ["O", 0.7061, 0.9458, 0.8833], ["Dy", 0.2803, 0.5607, 0.5204], ["O", 0.4852, 0.6607, 0.8298], ["O", 0.5304, 0.101, 0.7552], ["O", 0.3965, 0.931, 0.7159], ["Al", 0.3388, 0.984, 0.6712], ["O", 0.876, 0.3217, 0.7246], ["Al", 0.8641, 0.6264, 0.5325], ["O", 0.8663, 0.4997, 0.5006], ["Dy", 0.6624, 0.1163, 0.5389], ["O", 0.511, 0.7207, 0.6781], ["Dy", 0.8369, 0.9315, 0.728], ["O", 0.346, 0.4496, 0.6852], ["O", 0.3941, 0.8842, 0.9716], ["O", 0.0701, 0.1311, 0.4686], ["O", 0.7599, 0.6746, 0.8759], ["O", 0.1164, 0.4994, 0.4947], ["O", 0.9378, 0.6829, 0.9347], ["O", 0.2159, 0.4668, 0.8907], ["O", 0.8314, 0.5331, 0.5744], ["O", 0.2204, 0.4881, 0.5759], ["O", 0.4774, 0.0878, 0.8922], ["O", 0.6708, 0.8751, 0.7132], ["Al", 0.5732, 0.5826, 0.5368], ["Dy", 0.3798, 0.6329, 0.7128], ["Dy", 0.2961, 0.1339, 0.8833], ["Dy", 0.8226, 0.5323, 0.9221], ["O", 0.2622, 0.1229, 0.6681], ["Dy", 0.0235, 0.1462, 0.5328], ["O", 0.9503, 0.95, 0.8845], ["O", 0.7279, 0.8526, 0.6207], ["O", 0.6776, 0.0781, 0.6037], ["Dy", 0.0652, 0.8292, 0.5355], ["Al", 0.2853, 0.8771, 0.9216], ["O", 0.3805, 0.9209, 0.4923], ["Dy", 0.11, 0.6287, 0.8949], ["Al", 0.7882, 0.4041, 0.5368], ["Dy", 0.4509, 0.6857, 0.6155], ["O", 0.2744, 0.9095, 0.6297], ["O", 0.8512, 0.0579, 0.5383], ["Dy", 0.1501, 0.6648, 0.7867], ["O", 1.0, 0.6581, 0.5512], ["O", 0.2915, 0.1355, 0.5896], ["O", 0.4154, 0.3079, 0.6209], ["Dy", 0.889, 0.739, 0.627], ["O", 0.9185, 0.3222, 0.5535], ["O", 0.8708, 0.411, 0.9741], ["O", 0.2676, 0.1666, 0.7478], ["O", 0.7788, 0.0579, 0.6771], ["Al", 0.3174, 0.3802, 0.9159], ["Dy", 0.1833, 0.4928, 0.644], ["O", 0.4199, 0.817, 0.899], ["Al", 0.5327, 0.4629, 0.9455], ["O", 0.1553, 0.7996, 0.9316], ["Dy", 0.3611, 0.2798, 0.5494], ["Al", 0.8294, 0.9029, 0.5241], ["O", 0.9505, 0.9016, 0.4895], ["O", 0.0528, 0.1641, 0.7005]]}, "definitions": "The barrier for holes is the channel's valence edge less the insulator's, and that for electrons is the insulator's conduction edge less the channel's. By our own rule, the glass's valence edge passes over one filled level for every 20 anions, which in oxides usually puts it 0.2 to 0.7 eV under the highest, and with nitrogen can put it further. Its conduction edge passes over up to as many empty levels that are spread over fewer than ten atoms.", "run_times": ["r²SCAN and HSE06 on the channel's crystal in our DFT code (8 atoms): 28 s on 16 vCPUs (AMD EPYC).", "melt, quench and vibrations of the glass with PET-MAD, 6 runs (105 atoms): 849 to 992 s each on 4 vCPUs (Intel Xeon).", "r²SCAN relaxation of the glass in our DFT code, 6 runs (105 atoms): 105 to 225 s each on 16 vCPUs (AMD EPYC).", "levels of the glass in our DFT code, once with HSE06 and twice with dielectric-dependent PBE0, 6 runs (105 atoms): 198 to 584 s each on 16 vCPUs (AMD EPYC, Intel Xeon).", "melt and quench of the insulator on the channel with PET-MAD, 10 runs (250 atoms): 512 to 3,224 s each on 16 vCPUs (AMD EPYC, Intel Xeon).", "r²SCAN relaxation of the stack in our DFT code, 10 runs (250 atoms): 255 to 796 s each on 16 vCPUs (AMD EPYC, Intel Xeon)."]}